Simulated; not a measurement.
{"formula": "Pb2MnO4", "space_group": "P-42_1c", "property": "relaxed structure and ground state", "method": {"name": "r²SCAN+U (U = 1.7 eV on Mn)", "program": "dft", "in_general": "The crystal is relaxed with density functional theory in a plane-wave PAW code, using r²SCAN+U, with spin. That is r²SCAN, a meta-GGA functional, with Dudarev's U of 1.4 eV on Ti, 1 eV on V, 1 eV on Cr, 1.7 eV on Mn, 2.5 eV on Fe, 2.3 eV on Co, 2.4 eV on Ni, 2.7 eV on Mo and 3 eV on W. DFT starts from a learned potential's guess (PET-MAD or PET-OMat) where that lies near the starting structure, and from the starting structure too where the guess goes far. A few collinear magnetic orders are tried wherever a moment survives, and the relaxation keeps the starting symmetry unless such an order, or an order of the orbitals, lowers it. All this is at 0 K, for perfectly ordered crystals, without zero-point energy, spin–orbit coupling or long-range dispersion forces. Each U acts on the metal's d orbitals, made orthogonal to its neighbours' orbitals. Shinagawa et al. fitted the values to oxides' enthalpies and cathodes' voltages (2026, arXiv:2611.35542), and we refitted V's and Fe's to measured enthalpies, since theirs act on other orbitals and are too strong on these. With a U the d electrons can settle in several states. So where a magnetic ion's electrons have a choice of orbitals, or a magnet has little or no gap, the DFT code searches for the lowest state within the cell. Where its orbitals have less symmetry than the crystal, the atoms are free to follow. Bonding puts some charge into orbitals that are formally empty, most often under 0.4 of an electron for each orbital and spin, but up to about 0.75 in those that point at the anions around trivalent or tetravalent Mn or Ni. So a d shell's printed occupations add up to more than its ion's count, by about 0.3 for a divalent ion in an oxide, 1 for a trivalent one, 2 for a tetravalent one, and 2 to 4.5 where it is formally empty.", "caveats": ["Spin–orbit coupling, which is left out, may narrow this gap. In our tests on 186 insulators with lead, pooled over methods from PBE and r²SCAN to hybrids and G₀W₀, it took 0.3 eV off the gap in the median, and up to 1.4.", "The reference energies of O₂, F₂, Cl₂ and each metal with a U, and most values of U, were fitted to measured formation enthalpies, which may have included this crystal's."]}, "structure": {"cell": {"a": 12.909, "c": 5.135}, "sites": [["Pb", "8e", 0.0015, 0.3292, 0.2052], ["Pb", "8e", 0.0771, 0.124, 0.7551], ["Mn", "8e", 0.1969, 0.7735, 0.7629], ["O", "8e", 0.0614, 0.7746, 0.9006], ["O", "8e", 0.0862, 0.1889, 0.3444], ["O", "8e", 0.1443, 0.7228, 0.4357], ["O", "8e", 0.1733, 0.2579, 0.9227]], "relaxed_in": "r²SCAN+U (U = 1.7 eV on Mn)", "starting_structure": "a measured one from the Crystallography Open Database", "before_relaxation": {"space_group": "P-42_1c", "cell": {"a": 12.773, "c": 5.142}, "sites": [["Pb", "8e", 0.007, 0.3308, 0.2039], ["Pb", "8e", 0.0776, 0.1221, 0.7563], ["Mn", "8e", 0.1959, 0.7719, 0.7633], ["O", "8e", 0.055, 0.772, 0.928], ["O", "8e", 0.082, 0.186, 0.38], ["O", "8e", 0.138, 0.713, 0.445], ["O", "8e", 0.165, 0.251, 0.945]]}}, "values": {"volume_Å3_per_atom": 15.28, "density_g_per_cm3": 8.28, "formation_energy_eV_per_atom": -1.588, "band_gap_eV": 1.68, "least_direct_gap_eV": 1.83, "magnetic_order": "antiferromagnetic", "net_spin_moment_μB_per_formula_unit": 0.0, "largest_atomic_spin_moment_μB": 2.61}, "measured": ["Measured at an unlisted temperature: a = 12.773 Å and c = 5.142 Å (Teichert and Müller-Buschbaum, Zeitschrift für anorganische und allgemeine Chemie, 1991; COD 2002499). The relaxed volume is 2.0% larger. In the measured cell, the relaxed fractional coordinates put every atom within 0.20 Å of its measured place. One Pb atom's 3 nearest O in the measured crystal lie at a mean of 2.22 Å, and in the relaxed one the same atoms lie at a mean of 2.30 Å. One Mn atom's 6 nearest O in the measured crystal lie at a mean of 1.97 Å, and in the relaxed one the same atoms lie at a mean of 1.91 Å. Either the calculation or the measurement may be at fault, since published coordinates are often much less sure than the cell."], "notes_on_the_results": {"notes": ["Relaxed Pb₂MnO₄: space group P-42_1c, 56 atoms in the primitive cell, 15.28 Å³ per atom, 8.28 g/cm³", "Neighbours: Pb1 has 4 O (3 at 2.21 to 2.32 and 1 at 2.80 Å) [PbO₃ trigonal pyramid; 2 more O at 3.23 to 3.30 Å]. Pb2 has 5 O (3 at 2.27 to 2.34 and 2 at 2.73 to 2.78 Å) [2 more O at 3.12 to 3.14 Å]. Mn has 6 O at 1.89 to 1.94 Å [MnO₆ octahedron, angles 81 to 100°]. O1 has 1 Mn at 1.89 Å and 3 Pb (1 at 2.21, 1 at 2.34 and 1 at 2.73 Å). O2 has 1 Mn at 1.90 Å and 2 Pb at 2.23 and 2.27 Å. O3 and O4 have 2 Mn at 1.92 to 1.94 Å (98 to 99° apart) and 2 Pb (1 at 2.30 to 2.32 and 1 at 2.78 to 2.80 Å). The shortest Mn–Mn distance is 2.92 Å, Pb–Mn 3.28 Å and Pb–Pb 3.64 Å.", "DFT ends in this structure both from the starting structure and from a learned potential's guess.", "Formation energy: −1.588 eV per atom, from fcc Pb (space group Fm-3m), Mn's fitted energy and O₂'s fitted energy.", "Magnetism: antiferromagnetic, with no net moment. Spins are parallel out to 5.13 Å, and opposed in half of the Mn–Mn pairs at 6.00 Å and in half at 6.11 Å. The moments within atomic spheres, whose radii are about 0.4 of each atom's shortest bond and so grow with it, are Mn ±2.61, O4 ±0.04 μB.", "This is the lowest state found from 29 collinear starts. On the structure relaxed from parallel spins, rougher runs with fewer k-points give the states these energies in meV per Mn, by the share of Mn–Mn pairs that are opposed: this order (none at 2.92 Å, half at 6.00 Å and half at 6.48 Å), −1.1; none at 2.92 Å, all at 6.00 Å and all at 6.48 Å, −0.3; parallel, 0; 1/4 at 2.92 Å, half at 6.00 Å and 3/4 at 6.48 Å, +0.3; all at 2.92 Å, half at 6.00 Å and half at 6.48 Å, +3.7. With the full k-points, and relaxed only where that promised a gain, this state lies 1.1 meV per Mn below parallel spins. Relaxing this order promised next to no gain, so its structure is the one to which the parallel start relaxed. The list leaves out further states, from +0.3 up.", "Occupations of the d shells' natural orbitals, out of 1 for each spin, with U = 1.7 eV on Mn: Mn, majority 0.99 × 3, 0.49 × 2 and minority 0.32 × 2, 0.13, 0.12 × 2.", "Band gap (r²SCAN+U): 1.68 eV, indirect. The least direct gap is 1.83 eV. That is in the zone of the magnetic cell, which is twice as large as the crystal's primitive cell and folds its bands. Spin–orbit coupling, which is left out, may narrow this gap. In our tests on 186 insulators with lead, pooled over methods from PBE and r²SCAN to hybrids and G₀W₀, it took 0.3 eV off the gap in the median, and up to 1.4.", "Spin–orbit coupling: no result, so neither the bands nor the formation energy is corrected for it. The run didn't finish."], "on_the_method": {"caveats": ["Spin–orbit coupling: no result, so neither the bands nor the formation energy is corrected for it."]}}, "run_times": {"this_calculation": ["The learned potential PET-OMat, first guess at the structure, which DFT may not use (56 atoms): 12 s on 4 vCPUs (AMD EPYC).", "r²SCAN+U single point, 38 runs (spin-polarised): from 16 s (56 atoms, 8 k-points, light settings) to 4.6 min (112 atoms, 20 k-points) on 16 vCPUs, summing to 28 min.", "r²SCAN+U single point, 2 runs (56 atoms, 8 k-points, light settings): 2.2 min and 3.3 min (spin-polarised) on 4 vCPUs (Intel Xeon).", "r²SCAN+U relaxation, 2 runs (56 atoms, 12 k-points, spin-polarised, 6 steps): 60 to 68 s each on 16 vCPUs.", "r²SCAN+U search for the lowest filling of the orbitals (56 atoms, 4 k-points, spin-polarised, light settings): 5.9 min on 4 vCPUs (Intel Xeon).", "r²SCAN+U single point with band energies, 2 runs (112 atoms, 20 k-points, bands at 15 k-points, spin-polarised): 5.5 to 6.2 min each on 16 vCPUs (AMD EPYC).", "r²SCAN+U+SOC single point with band energies, out of memory (112 atoms, 4 k-points, bands at 12 k-points): 43 min on 32 vCPUs (Intel Xeon).", "Together these used 35 vCPU-hours."]}}